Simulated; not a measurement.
{"formula": "ZrNiRhGa", "space_group": "I-4m2", "property": "plasma frequency and Fermi velocity", "method": {"name": "r²SCAN", "program": "The DFT code and BoltzTraP2 26.3.1", "known_error": "In our tests on 28 metals, its plasma frequencies missed the measured ones by 13% in the median and were mostly too high, most of all in the magnets Fe and FeSn, at 1.7 and 2.6 times the measured."}, "notes": ["BoltzTraP2 interpolated the bands from 851 irreducible k-points. The sums over the Fermi surface are at 300 K, without spin–orbit coupling. The plasma frequency is Drude's, unscreened. All electrons are taken to have one mean free path λ, which isn't calculated. Correlations that make electrons heavier are left out."], "values": {"plasma_frequency_eV": 1.85, "rms_fermi_velocity_1e5_m_per_s": 3.08, "resistivity_times_mean_free_path_1e-16_ohm_m2": 48.4, "lowest_plasma_frequency_eV": 1.58, "highest_plasma_frequency_eV": 2.29, "resistivity_times_mean_free_path_along_best_axis_1e-16_ohm_m2": 31.6, "resistivity_times_mean_free_path_along_worst_axis_1e-16_ohm_m2": 65.8}, "structure": {"cell": {"a": 4.044, "c": 7.247}, "sites": [["Zr", "2a", 0, 0, 0], ["Ni", "2c", 0, 0.5, 0.25], ["Rh", "2d", 0, 0.5, 0.75], ["Ga", "2b", 0, 0, 0.5]], "relaxed_in": "r²SCAN", "starting_structure": "a calculated one from the Alexandria database"}, "ground_state": {"method": "r²SCAN", "program": "dft", "energy_above_hull_meV_per_atom": 91, "magnetic_order": "none"}, "notes_on_the_results": {"notes": ["The plasma frequency is 1.58 eV in the ab plane and 2.29 along c, with a root mean square of 1.85. On their own k-mesh, these sums have 0.20 states per eV and atom at the Fermi level.", "The resistivity times λ is 65.8 × 10⁻¹⁶ Ω m² in the ab plane and 31.6 along c, with a harmonic mean of 48.4."]}, "run_times": {"this_property": ["r²SCAN single point with band energies, 5 runs (4 atoms, 800 k-points): from 15 s (bands at 163 k-points) to 42 s (bands at 851 k-points) on 4 vCPUs (Intel Xeon), summing to 2.3 min.", "BoltzTraP2, band interpolation and Boltzmann transport, 3 runs (4 atoms, 4 bands): from 4 s (163 irreducible k-points) to 7 s (851 irreducible k-points) on 4 vCPUs (AMD EPYC), summing to 16 s.", "Together these used 10 vCPU-minutes."]}}